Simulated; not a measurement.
{"formula": "K2MgBeP2", "space_group": "Ibam", "property": "refractive index and optical absorption", "method": {"name": "r²SCAN+rVV10 by independent particles, moved to HSE06's gap, without excitons, local fields, phonons or spin–orbit coupling", "program": "dft", "known_error": "In our tests on 54 crystals with direct gaps over 1.2 eV, it missed the refractive index measured below the gap by 3% on average, while Abbe numbers were about a quarter too high, and absorption near the edge was often only half the measured."}, "notes": ["The onsets share the error of HSE06's gap. In our tests on 150 semiconductors to which it gave 1 to 4 eV, HSE06 missed the measured gap by 0.3 eV on average, and was up to about 1 eV too narrow in ionic ones.", "The remaining notes are on the crystal's structure and ground state.", "The gap in r²SCAN+rVV10 is typically 20 to 30% too narrow, by our tests."], "structure": {"cell": {"a": 5.93, "b": 14.854, "c": 5.943}, "sites": [["K", "8j", 0.2497, 0.1773, 0], ["Mg", "4a", 0, 0, 0.25], ["Be", "4b", 0.5, 0, 0.25], ["P", "8j", 0.2194, 0.4143, 0]], "relaxed_in": "r²SCAN+rVV10", "starting_structure": "a calculated one from the Alexandria database"}, "values": {"refractive_index_at_long_wavelengths": 2.48, "electronic_permittivity": 6.13, "refractive_index_at_589_nm": 2.7, "refractive_index_at_589_nm_by_polarisation": {"along a": 2.74, "along b": 2.62, "along c": 2.74}, "birefringence_at_long_wavelengths": 0.082, "birefringence_at_589_nm": 0.112, "abbe_number": null, "onset_of_direct_absorption_at_1_per_μm_eV": 2.8, "onset_above_band_gap_eV": 0.4, "onset_of_direct_absorption_at_10_per_μm_eV": 3.36, "direct_absorption_at_589_nm_per_μm": 0, "efficiency_of_an_ideal_solar_cell_0.5_μm_thick_by_direct_absorption_percent": 7.0}, "ground_state": {"method": "r²SCAN+rVV10", "program": "dft", "energy_above_hull_meV_per_atom": 78, "magnetic_order": "none"}, "notes_on_the_results": {"notes": ["Every transition is moved up by 0.39 eV, which makes the least direct gap 2.44 eV, as in HSE06. The band gap in HSE06 is 2.40 eV, and without phonons nothing is absorbed between the two.", "The transition across r²SCAN+rVV10's least direct gap, at Γ, is forbidden or nearly so: its Kane energy 2|p|²/m is under 0.01 eV. The first transition at that point whose mean Kane energy is 1 eV or more lies 0.39 eV higher.", "Direct absorption that is under 1 per μm, but can still matter in a thick piece, begins at the least direct gap of 2.44 eV.", "Some polarisation reaches 1 per μm at 2.77 eV, and at 3.17 eV all of them do, a spread of 0.41 eV. By axis, it is first reached at 2.77 eV along a, 3.17 eV along b and 2.80 eV along c.", "Up to 9 eV, the mean ε₂, smoothed by 0.1 eV, has peaks of 11 at 4.5 eV and 12 at 5.8 eV.", "The mean index rises by 0.2209 from 656 to 486 nm, for an Abbe number of 7.7, which doesn't count, since the crystal absorbs at or near those wavelengths.", "Sunlight (AM1.5G) offers 7.5 mA/cm² above the band gap of 2.40 eV, of which a film 500 nm thick on a mirror, with no reflection at its front, absorbs 3.7. With only the radiative loss of a perfect absorber with that gap, a film's efficiency would be 7.0%."]}, "run_times": {"this_property": ["HSE06 single point with band energies (12 atoms, 32 k-points, bands at 6 k-points): 15 s on 16 vCPUs (Intel Xeon).", "r²SCAN+rVV10 single point with independent-particle optics (12 atoms, 64 k-points, 90 bands, k·p interpolation between the k-points): 64 s on 4 vCPUs (Intel Xeon).", "r²SCAN+rVV10 single point with independent-particle optics (12 atoms, 64 k-points, 1 k-point for the optics, 21 empty bands): 29 s on 4 vCPUs (Intel Xeon).", "Together these used 10 vCPU-minutes."]}}